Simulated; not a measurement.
{"formula": "Sr2CaSbO6", "space_group": "P2_1/c", "property": "relaxed structure and formation energy", "method": {"name": "r²SCAN", "program": "dft", "known_error": "On oxides and halides in our tests, it missed measured formation enthalpies by 0.07 eV per atom and volumes by 1% on average. Its competing phases and elements may have used any of our builds. Put on one zero, their energies agreed within 0.13 meV per atom in nine of ten, but about one magnetic run in fifty ended in another state."}, "notes": ["A learned potential took the relaxation's first steps, and DFT finished it. No distortion of lower symmetry was looked for, except any that an order of spins or orbitals brings, so the crystal may be unstable against one.", "The values with spin–orbit coupling rest on a further run, with no atom moved and the spins started along c. All the others leave it out.", "The hull is built from a list of measured and predicted phases of these elements, in the same method. Most of those were relaxed by a learned potential and then loosely by DFT, which in a few left the potential's cell as it was.", "The states at the Fermi level are averaged over about 0.1 eV.", "A label such as O1 counts that element's sites, in the structure's order.", "The formation energy is relative to fcc Sr (ferromagnetic in r²SCAN, unlike the real metal; the moments lower that metal by about 8 meV per Sr atom), fcc Ca, rhombohedral Sb and O₂ molecules.", "Our list of phases has no other structure of this formula, so none was compared.", "The relaxed crystal is itself among the listed phases, one from the Materials Project.", "r²SCAN can give a metal moments that are too large, or that the real one lacks, and can choose the wrong order."], "caution": "Some of these results are doubtful; see the notes after them.", "values": {"formation_energy_eV_per_atom": -2.528, "energy_above_hull_meV_per_atom": 45, "cohesive_energy_eV_per_atom": 5.05, "band_gap_eV": 0.0, "states_at_fermi_level_per_eV_per_atom": 0.44, "unenhanced_sommerfeld_coefficient_mJ_per_K2_per_mol_of_atoms": 1.03, "density_g_per_cm3": 5.02, "volume_Å3_per_atom": 14.33, "magnetic_order": "ferromagnetic", "kind_of_order_is_decided_in_this_method": true, "net_moment_μB_per_formula_unit": 1.0, "formation_energy_with_spin_orbit_eV_per_atom": -2.524, "band_gap_with_spin_orbit_eV": 0.0, "states_at_fermi_level_with_spin_orbit_per_eV_per_atom": 0.44, "dimensions_of_bonding": 3, "is_polar": false, "nearest_neighbours_Å": {"Sb–O": 1.98, "Ca–O": 2.28, "Sr–O": 2.52}, "neighbours": {"Sr": "8 O at 2.52 to 2.99 Å [1 more O at 3.37 Å]", "Ca": "6 O (2 at 2.28, 2 at 2.29 and 2 at 2.31 Å) [CaO₆ octahedron]", "Sb": "6 O (4 at 1.98 and 2 at 1.99 Å) [SbO₆ octahedron]", "O1": "1 Sb at 1.98 Å, 1 Ca at 2.29 Å and 2 Sr at 2.52 and 2.60 Å", "O2": "1 Sb at 1.98 Å, 1 Ca at 2.28 Å and 3 Sr (1 at 2.55, 1 at 2.78 and 1 at 2.90 Å)", "O3": "1 Sb at 1.99 Å, 1 Ca at 2.31 Å and 3 Sr (1 at 2.56, 1 at 2.73 and 1 at 2.99 Å)"}, "shortest_distances_of_other_pairs_Å": {"Sr–Ca": 3.4, "Sr–Sb": 3.43}, "lowest_mixture_of_other_formulas": [{"formula": "Sr3CaSb2O9", "space_group": "P2_1/c", "share_of_atoms": 0.75, "formation_energy_eV_per_atom": -2.582, "structure_is_by_analogy": true}, {"formula": "SrO2", "space_group": "C2/c", "share_of_atoms": 0.15, "formation_energy_eV_per_atom": -2.097, "structure_is_from": "OQMD"}, {"formula": "CaO", "space_group": "Fm-3m", "share_of_atoms": 0.1, "formation_energy_eV_per_atom": -3.219, "structure_is_from": "the Materials Project"}], "energy_above_that_mixture_meV_per_atom": 45}, "structure": {"cell": {"a": 5.819, "b": 5.956, "c": 10.132, "beta": 125.3}, "sites": [["Sr", "4e", 0.2603, 0.0445, 0.7474], ["Ca", "2a", 0, 0, 0], ["Sb", "2d", 0.5, 0, 0.5], ["O", "4e", 0.1824, 0.0303, 0.2693], ["O", "4e", 0.2696, 0.6934, 0.0407], ["O", "4e", 0.3607, 0.2321, 0.0503]], "relaxed_in": "r²SCAN", "before_relaxation": {"source": "a calculated one from the Materials Project", "space_group": "P2_1/c", "cell": {"a": 5.892, "b": 5.995, "c": 10.229, "beta": 125.08}, "sites": [["Sr", "4e", 0.2609, 0.0423, 0.7499], ["Ca", "2a", 0, 0, 0], ["Sb", "2d", 0.5, 0, 0.5], ["O", "4e", 0.1826, 0.0313, 0.2694], ["O", "4e", 0.27, 0.6932, 0.0419], ["O", "4e", 0.3619, 0.2294, 0.0501]]}}, "notes_on_the_results": {"notes": ["Through its 8 O, Sr shares faces with 1 Ca and 1 Sb, edges with 4 Sr, 2 Ca and 2 Sb, and corners with 6 Sr, 1 Ca and 1 Sb. Through its 6 O, Ca shares faces with 2 Sr, edges with 4 Sr, and corners with 2 Sr and 6 Sb. Through its 6 O, Sb shares faces with 2 Sr, edges with 4 Sr, and corners with 2 Sr and 6 Ca.", "The SrO₂ in the mixture lies 9 meV per atom below a measured form, which is in space group I4/mmm (COD 1010114).", "The crystal's carriers and moments are those of holes in its anions' p bands. A functional without exact exchange spreads such holes too far, and so can a hybrid on the same symmetric structure. A real crystal would probably trap them, on single anions or in bonds between two, and not be a magnetic metal."]}, "run_times": {"relaxation_and_ground_state": ["The learned potential PET-MAD, first guess at the structure, which DFT may not use (20 atoms): 17 s on 4 vCPUs (AMD EPYC).", "r²SCAN single point, 2 runs (20 atoms): 14 s (72 k-points, light settings) and 16 s (36 k-points, spin-polarised) on 4 vCPUs (AMD EPYC).", "r²SCAN single point, 8 runs (20 atoms): from 7 s (72 k-points, spin-polarised, light settings) to 30 s (300 k-points, spin-polarised) on 16 vCPUs (AMD EPYC), summing to 2.1 min.", "r²SCAN relaxation (20 atoms, 150 k-points, spin-polarised, 5 steps): 31 s on 16 vCPUs (AMD EPYC).", "r²SCAN single point with band energies, 3 runs (20 atoms, 300 k-points, spin-polarised): from 30 s (bands at 10 k-points) to 51 s (bands at 251 k-points) on 16 vCPUs (AMD EPYC), summing to 1.9 min.", "r²SCAN single point with density of states (20 atoms, 64 k-points, 512-point k-mesh for the density of states, spin-polarised): 16 s on 16 vCPUs (AMD EPYC).", "r²SCAN+SOC single point with density of states (20 atoms, 64 k-points, 512-point k-mesh for the density of states): 1.9 min on 16 vCPUs (AMD EPYC).", "Together these used 1.8 vCPU-hours."]}}